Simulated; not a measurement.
{"formula": "C10H9N3", "space_group": "P-1", "property": "relaxed structure and formation energy", "method": {"name": "r²SCAN+rVV10", "program": "dft", "known_error": "On molecular and organic crystals with hydrogen in our tests, none with a Hubbard U, it put 14 formation energies 0.1 eV per atom below their measured enthalpies, and made volumes 5% too small, on average. Its competing phases and elements may have used any of our builds. Put on one zero, their energies agreed within 0.13 meV per atom in nine of ten, but about one magnetic run in fifty ended in another state."}, "notes": ["The hull is built from a list of measured and predicted phases of these elements, in the same method. Most of those were relaxed by a learned potential and then loosely by DFT, which in a few left the potential's cell as it was.", "The formation energy leaves out zero-point energy, which matters with so much hydrogen.", "The cohesive energy is relative to free atoms, and not to free molecules.", "An organic compound can lie far above the hull and still keep, since its bonds change only over high barriers.", "The groups are judged by their atoms' distances, and leave out bonds to metals.", "A label such as C1 counts that element's sites, in the structure's order.", "The formation energy is relative to graphite, H₂ molecules and N₂ molecules.", "Our list of phases has no other structure of this formula, so none was compared.", "In a crystal of molecules, the gap in r²SCAN+rVV10 was typically 35 to 45% narrower than by G₀W₀ in our tests."], "values": {"formation_energy_eV_per_atom": 0.057, "energy_above_hull_meV_per_atom": 256, "cohesive_energy_eV_per_atom": 5.06, "band_gap_eV": 2.7, "gap_is_direct": false, "least_direct_gap_eV": 2.76, "density_g_per_cm3": 1.34, "volume_Å3_per_atom": 9.66, "magnetic_order": "none", "covalent_groups_of_non_metals_per_formula_unit": {"C10H9N3": 1}, "dimensions_of_bonding": 0, "is_polar": false, "nearest_neighbours_Å": {"C–H": 1.08, "C–N": 1.16, "C–C": 1.37}, "neighbours": {"C1, C6 and C8": "1 H at 1.08 Å and 2 C at 1.37 to 1.42 Å (C–C–C 121 to 122°)", "C2": "1 N at 1.35 Å and 2 C at 1.42 and 1.43 Å", "C3 and C10": "3 H at 1.09 Å and 1 N at 1.45 to 1.46 Å", "C4 and C5": "3 C at 1.39 to 1.43 Å", "C7 and C9": "1 N at 1.16 Å and 1 C at 1.41 to 1.42 Å (N–C–C 175 to 178°)", "H1, H2, H3, H4, H5, H6, H7, H8 and H9": "1 C at 1.08 to 1.09 Å", "N1": "3 C (1 at 1.35, 1 at 1.45 and 1 at 1.46 Å)", "N2 and N3": "1 C at 1.16 Å"}, "lowest_mixture_of_other_formulas": [{"formula": "NH3", "space_group": "P2_13", "share_of_atoms": 0.545, "formation_energy_eV_per_atom": -0.365, "structure_is_from": "the Materials Project"}, {"formula": "C", "share_of_atoms": 0.455}], "energy_above_that_mixture_meV_per_atom": 256}, "measured": ["Measured at 200 K: a = 8.008 Å, b = 8.161 Å, c = 8.197 Å, α = 85.25°, β = 62.61° and γ = 74.37° (Galievsky et al., The journal of physical chemistry. A, 2011; COD 1501755). The relaxed volume is 7.1% smaller. In the measured cell, the relaxed fractional coordinates put every atom but H within 0.13 Å of its measured place, and every H within 0.24 Å. A measured place of H is often rough, above all where it was found with X-rays, which hardly see H and put it too near the atom that it is bonded to.", "Measured: volume 10.40 Å³/atom (200 K, diffraction)."], "structure": {"cell": {"a": 7.888, "b": 7.828, "c": 8.062, "alpha": 82.54, "beta": 62.74, "gamma": 73.92}, "sites": [["C", "2i", 0.063, 0.1936, 0.3406], ["C", "2i", 0.0649, 0.9294, 0.2079], ["C", "2i", 0.0846, 0.637, 0.106], ["C", "2i", 0.1422, 0.7425, 0.5974], ["C", "2i", 0.1437, 1.0045, 0.7271], ["C", "2i", 0.1617, 0.036, 0.2467], ["C", "2i", 0.2423, 0.5803, 0.4992], ["C", "2i", 0.243, 0.8428, 0.6318], ["C", "2i", 0.2638, 0.0879, 0.7597], ["C", "2i", 0.3853, 0.735, 0.0208], ["H", "2i", 0.0441, 0.3711, 0.7631], ["H", "2i", 0.0427, 0.6586, -0.0085], ["H", "2i", 0.143, 0.2684, 0.3702], ["H", "2i", 0.1937, 0.5104, 0.0843], ["H", "2i", 0.3172, 0.9873, 0.2083], ["H", "2i", 0.4002, 0.7953, 0.586], ["H", "2i", 0.4355, 0.8549, 0.9611], ["H", "2i", 0.4485, 0.6754, 0.1167], ["H", "2i", 0.4375, 0.6436, 0.9071], ["N", "2i", 0.171, 0.7755, 0.1141], ["N", "2i", 0.3181, 0.4461, 0.4198], ["N", "2i", 0.3725, 0.1445, 0.7829]], "relaxed_in": "r²SCAN+rVV10", "before_relaxation": {"source": "a measured one from the Crystallography Open Database", "space_group": "P-1", "cell": {"a": 8.008, "b": 8.161, "c": 8.197, "alpha": 85.25, "beta": 62.61, "gamma": 74.37}, "sites": [["C", "2i", 0.0631, 0.1916, 0.3406], ["C", "2i", 0.0626, 0.9343, 0.2096], ["C", "2i", 0.08, 0.6491, 0.1088], ["C", "2i", 0.1384, 0.7432, 0.5977], ["C", "2i", 0.1424, 0.9974, 0.7254], ["C", "2i", 0.1582, 0.037, 0.2482], ["C", "2i", 0.2376, 0.5799, 0.5008], ["C", "2i", 0.2378, 0.839, 0.6311], ["C", "2i", 0.264, 0.0778, 0.7572], ["C", "2i", 0.379, 0.7375, 0.0254], ["H", "2i", 0.0351, 0.35, 0.7735], ["H", "2i", 0.0419, 0.669, 0.0097], ["H", "2i", 0.1336, 0.2558, 0.3634], ["H", "2i", 0.1754, 0.5382, 0.0858], ["H", "2i", 0.2945, 0.9964, 0.2079], ["H", "2i", 0.3743, 0.7963, 0.5892], ["H", "2i", 0.4244, 0.8382, 0.9702], ["H", "2i", 0.4259, 0.6959, 0.1165], ["H", "2i", 0.4295, 0.6481, 0.9293], ["N", "2i", 0.1661, 0.7826, 0.1154], ["N", "2i", 0.3132, 0.4489, 0.4246], ["N", "2i", 0.3719, 0.1302, 0.779]]}}, "notes_on_the_results": {"notes": ["DFT reaches this structure both by itself and after a learned potential has taken the relaxation's first steps. No distortion of lower symmetry was looked for, except any that an order of spins or orbitals brings, so the crystal may be unstable against one.", "Its volume ends 7% smaller than in the measured structure from which it began. The calculation leaves out thermal and zero-point expansion.", "The strongest bonds, judged by their lengths, form separate C₁₀H₉N₃ groups, and the shortest contact between those is H–H at 2.38 Å. Between atoms other than H it is C–N at 3.34 Å.", "No moments survive from a start with parallel spins.", "The band gap is indirect, from the zone-boundary point k = (0.5, 0.5, 0) to Γ. The least direct gap lies at Γ. Here k is in the reciprocal axes of the conventional cell."]}, "run_times": {"relaxation_and_ground_state": ["The learned potential PET-MAD, first guess at the structure, which DFT may not use (44 atoms): 21 s on 4 vCPUs (Intel Xeon).", "r²SCAN+rVV10 single point, 2 runs (44 atoms, 3×3×3 k-mesh, spin-polarised): 10 to 13 s each on 16 vCPUs (AMD EPYC).", "r²SCAN+rVV10 relaxation, 5 runs (44 atoms): from 7 s (3×3×3 k-mesh, 2 steps) to 29 s (3×3×3 k-mesh, 17 steps) on 16 vCPUs (AMD EPYC), summing to 82 s.", "r²SCAN+rVV10 single point with band energies, 2 runs (44 atoms, 3×3×3 k-mesh): 8 s (bands at 14 k-points) and 15 s (bands at 125 k-points) on 16 vCPUs (AMD EPYC).", "Together these used 36 vCPU-minutes."]}}